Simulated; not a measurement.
{"formula": "Ca3LaIr8", "space_group": "P3m1", "property": "plasma frequency and Fermi velocity", "method": {"name": "r²SCAN", "program": "The DFT code and BoltzTraP2 26.3.1", "known_error": "In our tests on 28 metals, its plasma frequencies missed the measured ones by 13% in the median and were mostly too high, most of all in the magnets Fe and FeSn, at 1.7 and 2.6 times the measured."}, "notes": ["BoltzTraP2 interpolated the bands from 806 irreducible k-points. The sums over the Fermi surface are at 300 K, without spin–orbit coupling. The plasma frequency is Drude's, unscreened. All electrons are taken to have one mean free path λ, which isn't calculated. Correlations that make electrons heavier are left out."], "structure": {"cell": {"a": 5.342, "c": 8.783}, "sites": [["Ca", "1a", 0, 0, 0], ["Ca", "1a", 0, 0, 0.3571], ["Ca", "1b", "1/3", "2/3", 0.4875], ["La", "1b", "1/3", "2/3", 0.8542], ["Ir", "1c", "2/3", "1/3", 0.4257], ["Ir", "1c", "2/3", "1/3", 0.9281], ["Ir", "3d", 0.4972, 0.5028, 0.1772], ["Ir", "3d", 0.8369, 0.1631, 0.6727]], "relaxed_in": "r²SCAN", "starting_structure": "a calculated one from the Alexandria database"}, "values": {"plasma_frequency_eV": 3.69, "rms_fermi_velocity_1e5_m_per_s": 4.02, "resistivity_times_mean_free_path_1e-16_ohm_m2": 15.1, "lowest_plasma_frequency_eV": 3.5, "highest_plasma_frequency_eV": 4.04, "resistivity_times_mean_free_path_along_best_axis_1e-16_ohm_m2": 13.4, "resistivity_times_mean_free_path_along_worst_axis_1e-16_ohm_m2": 16.1}, "ground_state": {"method": "r²SCAN", "program": "dft", "energy_above_hull_meV_per_atom": 11, "magnetic_order": "none"}, "notes_on_the_results": {"notes": ["The plasma frequency is 3.50 eV in the ab plane and 4.04 along c, with a root mean square of 3.69. On their own k-mesh, these sums have 0.58 states per eV and atom at the Fermi level.", "The resistivity times λ is 16.1 × 10⁻¹⁶ Ω m² in the ab plane and 13.4 along c, with a harmonic mean of 15.1.", "The remaining notes are on the crystal's structure and ground state.", "Spin–orbit coupling takes the ground state's density of states at the Fermi level from 0.60 to 0.73 per eV per atom."]}, "run_times": {"this_property": ["r²SCAN single point with band energies, 7 runs (12 atoms, 243 k-points): from 14 s (bands at 54 k-points) to 59 s (bands at 806 k-points) on 16 vCPUs, summing to 4.2 min.", "BoltzTraP2, band interpolation and Boltzmann transport, 4 runs (12 atoms, 9 bands): from 4 s (54 irreducible k-points) to 10 s (806 irreducible k-points) on 4 vCPUs, summing to 22 s.", "Together these used 68 vCPU-minutes."]}}